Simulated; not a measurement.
{"material": "amorphous Ti₀.₉Ta₀.₁O₂.₀₅ on InAlAs₂", "family": "amorphous insulators on silicon, germanium and other cubic channels", "design": {"channel": "InAlAs2", "host": "Ti", "guest": "Ta", "share": 0.1, "nitrogen": 0}, "what": "one periodic stack of amorphous Ti₀.₉Ta₀.₁O₂.₀₅ and InAlAs₂(001), with two interfaces", "formula": "Al24In24Ta4Ti40As40O102", "method": "A stack is periodic, with two abrupt interfaces on InAlAs₂(001), and has no native oxide, interlayer, hydrogen or fixed charge. Both of the channel's faces end in Al and In. The insulator has just enough extra anions to take the electrons of the faces' cut bonds. The channel is an unstrained, ordered cell of eight atoms, and not a random alloy. The insulator was melted and quenched between the faces by the learned potential PET-MAD, with every mass set to 25 u, under restraints that keep the channel whole, its back bonds free of anions, the anions apart and the film unpolarised. Then r²SCAN relaxed it for up to about eight steps at one k-point, with the channel's inner planes held, and lined up the two sides by the potentials at their atoms. The insulator's edges are medians over 6 cells of the glass alone, which PET-MAD quenched and r²SCAN relaxed. They are from PBE0 with 1/ε∞ of exact exchange, in one snapshot of PET-MAD's zero-point and 300 K vibrations. The channel's edges are HSE06's at r²SCAN's lattice, with the valence edge raised as spin–orbit coupling raises r²SCAN's. The code is our DFT code, but for the channel's lattice and spin–orbit shift and the glass's ε∞, which are VASP's.", "check_against_measurements": {"summary": "This method failed its check, against internal photoemission from one group on 12 channels and photoemission from seven groups on silicon. Between channels, a change in the insulator's conduction edge over the channel's valence edge was 0.68 eV off (root mean square), where 0.5 was allowed and predicting no change gives 0.70. A change of insulator was 0.69 eV off for electrons, against 0.64, and 0.87 for holes, against 0.92. Without silica, both were about twice as far off as predicting no change. Against internal photoemission, the conduction edges of insulators other than silica lay 0.5 eV too low on silicon, on average, and 0.5 eV too high on germanium. Barriers for holes were 0.7 eV too high on average, and Al₂O₃'s and HfO₂'s on silicon 0.9 to 2.3 eV too high. Nine of the alloy channels weren't compared, SiGe among them. The channel's gap, which the barrier for electrons subtracts, is unchecked, as are the density, the permittivity and the bonds.", "properties": {}}, "caveats": ["The potential feels no long-range field, and it sets where the ions near the interface end up, and so the interface's dipole. Melting eight pairs again in r²SCAN moved their mean barriers by up to 0.7 eV, and the standard errors leave that out.", "A stack has a gap if r²SCAN gives it over 0.3 eV at its one k-point. The others are averaged in, and the mean is unsound if they are the majority.", "By our own rule, a cell is partly crystallised if its cations' strongest Bragg peak is over half a perfect crystal's. Glassy ones have 0.15 to 0.4 of it, and some lie between.", "The hybrid's gaps of these glasses can miss those of real films by about 2 eV either way. Silica's is 9.9 eV against a measured 8.9 (Afanas'ev and Stesmans, 2000)."], "this_stack": {"electron_barrier_ev": 0.195, "hole_barrier_ev": 3.099, "r2scan_gap_at_one_k_point_ev": 0.939}, "mean_of_all_stacks": {"electron_barrier_ev": 0.336, "hole_barrier_ev": 2.956, "percent_with_a_gap": 100.0}, "partly_crystallised": false, "strongest_bragg_peak_of_the_cations": 0.2, "mean_atom_of_the_channel_faces": {"bonds_to_insulator_anions": 2.125, "bonds_to_insulator_cations": 0.125, "bonds_along_the_face": 0.0, "share_with_under_four_bonds": 0.125}, "largest_force_left_ev_angstrom": 0.063, "quench_ps": 13.8, "structure_from_learned_potential": {"lattice_angstrom": [[11.771, 0.0, 0.0], [0.0, 11.771, 0.0], [0.0, 0.0, 31.916]], "sites_fractional": [["Al", 0.0059, 0.0008, 0.4816], ["In", 0.2163, 0.2078, 0.4513], ["Al", 0.002, 0.4907, 0.4583], ["In", 0.218, 0.7158, 0.4661], ["Al", 0.5238, 0.9982, 0.4476], ["In", 0.7291, 0.2169, 0.4595], ["Al", 0.5061, 0.5335, 0.465], ["In", 0.7326, 0.7295, 0.4554], ["As", 0.1081, 0.3636, 0.4112], ["As", 0.388, 0.1225, 0.4119], ["As", 0.1067, 0.8727, 0.4221], ["As", 0.3727, 0.6211, 0.4142], ["As", 0.6084, 0.3779, 0.4209], ["As", 0.8923, 0.1188, 0.4173], ["As", 0.623, 0.8647, 0.4035], ["As", 0.8893, 0.621, 0.4131], ["Al", 0.989, 0.2416, 0.3674], ["In", 0.2415, 0.9861, 0.3703], ["Al", 0.0015, 0.7539, 0.3704], ["In", 0.2466, 0.4943, 0.3679], ["Al", 0.5018, 0.2572, 0.3693], ["In", 0.7595, 0.0068, 0.3673], ["Al", 0.4906, 0.7418, 0.367], ["In", 0.7467, 0.4939, 0.3701], ["As", 0.1142, 0.125, 0.3227], ["As", 0.3858, 0.375, 0.3227], ["As", 0.1142, 0.625, 0.3227], ["As", 0.3858, 0.875, 0.3227], ["As", 0.6142, 0.125, 0.3227], ["As", 0.8858, 0.375, 0.3227], ["As", 0.6142, 0.625, 0.3227], ["As", 0.8858, 0.875, 0.3227], ["Al", 0.0, 0.0, 0.2766], ["In", 0.25, 0.25, 0.2766], ["Al", 0.0, 0.5, 0.2766], ["In", 0.25, 0.75, 0.2766], ["Al", 0.5, 0.0, 0.2766], ["In", 0.75, 0.25, 0.2766], ["Al", 0.5, 0.5, 0.2766], ["In", 0.75, 0.75, 0.2766], ["As", 0.1142, 0.375, 0.2305], ["As", 0.3858, 0.125, 0.2305], ["As", 0.1142, 0.875, 0.2305], ["As", 0.3858, 0.625, 0.2305], ["As", 0.6142, 0.375, 0.2305], ["As", 0.8858, 0.125, 0.2305], ["As", 0.6142, 0.875, 0.2305], ["As", 0.8858, 0.625, 0.2305], ["Al", 0.0, 0.25, 0.1844], ["In", 0.25, 0.0, 0.1844], ["Al", 0.0, 0.75, 0.1844], ["In", 0.25, 0.5, 0.1844], ["Al", 0.5, 0.25, 0.1844], ["In", 0.75, 0.0, 0.1844], ["Al", 0.5, 0.75, 0.1844], ["In", 0.75, 0.5, 0.1844], ["As", 0.1142, 0.125, 0.1383], ["As", 0.3858, 0.375, 0.1383], ["As", 0.1142, 0.625, 0.1383], ["As", 0.3858, 0.875, 0.1383], ["As", 0.6142, 0.125, 0.1383], ["As", 0.8858, 0.375, 0.1383], ["As", 0.6142, 0.625, 0.1383], ["As", 0.8858, 0.875, 0.1383], ["Al", 0.9991, 0.0015, 0.093], ["In", 0.2525, 0.2514, 0.0899], ["Al", 0.9984, 0.5011, 0.0918], ["In", 0.2517, 0.7471, 0.0918], ["Al", 0.5041, 0.9994, 0.0919], ["In", 0.7496, 0.2509, 0.0906], ["Al", 0.5006, 0.4986, 0.0896], ["In", 0.7506, 0.7476, 0.0898], ["As", 0.111, 0.3768, 0.0464], ["As", 0.4058, 0.135, 0.0443], ["As", 0.1103, 0.8763, 0.048], ["As", 0.3867, 0.6248, 0.044], ["As", 0.6205, 0.3789, 0.0415], ["As", 0.8888, 0.1228, 0.0465], ["As", 0.6095, 0.8705, 0.0435], ["As", 0.8911, 0.6276, 0.0437], ["Al", 0.9835, 0.2653, 0.9996], ["In", 0.2824, 0.974, 0.0147], ["Al", 0.0195, 0.7429, 0.996], ["In", 0.2164, 0.5331, 0.0028], ["Al", 0.5477, 0.2323, 0.9918], ["In", 0.7404, 0.0086, 0.0026], ["Al", 0.4693, 0.7701, 0.9946], ["In", 0.7828, 0.4807, 0.9969], ["O", 0.7659, 0.499, 0.7527], ["Ti", 0.4962, 0.7769, 0.5125], ["O", 0.3468, 0.5403, 0.6579], ["Ti", 0.9349, 0.3838, 0.8389], ["O", 0.2172, 0.9796, 0.783], ["O", 0.051, 0.3377, 0.874], ["Ti", 0.313, 0.9214, 0.7447], ["Ti", 0.1285, 0.5527, 0.5449], ["O", 0.4324, 0.0325, 0.7455], ["O", 0.0766, 0.9309, 0.5263], ["O", 0.3814, 0.2368, 0.7162], ["O", 0.1351, 0.6601, 0.5987], ["O", 0.9346, 0.3254, 0.7316], ["O", 0.1378, 0.6148, 0.6765], ["O", 0.5421, 0.9482, 0.6416], ["O", 0.7166, 0.7196, 0.5889], ["O", 0.9284, 0.7993, 0.5696], ["O", 0.3871, 0.3876, 0.8687], ["O", 0.1173, 0.6521, 0.9776], ["Ti", 0.9401, 0.0977, 0.6513], ["O", 0.0634, 0.1847, 0.7769], ["O", 0.2301, 0.2259, 0.9115], ["O", 0.7587, 0.7528, 0.9186], ["O", 0.9231, 0.1039, 0.5115], ["O", 0.9806, 0.5455, 0.5689], ["O", 0.5201, 0.4544, 0.61], ["O", 0.9443, 0.8302, 0.9625], ["O", 0.1653, 0.3841, 0.71], ["O", 0.582, 0.9342, 0.7949], ["O", 0.7497, 0.9996, 0.5525], ["Ti", 0.439, 0.6482, 0.7619], ["O", 0.3838, 0.3035, 0.5613], ["Ti", 0.4762, 0.8209, 0.6198], ["Ta", 0.9036, 0.1655, 0.7632], ["O", 0.9945, 0.6382, 0.7412], ["O", 0.823, 0.691, 0.514], ["Ti", 0.0208, 0.5705, 0.6328], ["O", 0.0594, 0.1877, 0.9623], ["O", 0.8805, 0.6389, 0.6293], ["O", 0.319, 0.0582, 0.5438], ["O", 0.3085, 0.9873, 0.6865], ["O", 0.8346, 0.4655, 0.8668], ["O", 0.7574, 0.4952, 0.5583], ["Ti", 0.5945, 0.0485, 0.7581], ["O", 0.9597, 0.8664, 0.8719], ["O", 0.9837, 0.4672, 0.7957], ["O", 0.6966, 0.3033, 0.9201], ["Ti", 0.2926, 0.6403, 0.6172], ["Ta", 0.1821, 0.9144, 0.6552], ["O", 0.9549, 0.0636, 0.5935], ["Ti", 0.8347, 0.3784, 0.5354], ["O", 0.7484, 0.2535, 0.5247], ["O", 0.0631, 0.8036, 0.6519], ["O", 0.674, 0.5556, 0.6644], ["O", 0.5757, 0.5306, 0.8805], ["Ti", 0.8541, 0.1282, 0.5576], ["O", 0.3911, 0.7953, 0.7577], ["Ti", 0.7361, 0.7113, 0.6455], ["O", 0.3717, 0.8678, 0.9798], ["Ti", 0.6763, 0.0021, 0.6664], ["Ti", 0.6302, 0.6691, 0.9124], ["O", 0.5406, 0.1043, 0.5624], ["O", 0.2959, 0.5844, 0.7456], ["Ti", 0.8322, 0.6293, 0.5665], ["O", 0.5104, 0.8578, 0.565], ["O", 0.7009, 0.9575, 0.7249], ["Ti", 0.5214, 0.566, 0.6498], ["O", 0.9959, 0.2407, 0.6464], ["O", 0.6205, 0.0761, 0.4791], ["Ti", 0.4232, 0.1115, 0.6882], ["O", 0.0817, 0.0308, 0.6646], ["O", 0.7773, 0.6945, 0.708], ["O", 0.7767, 0.0908, 0.6398], ["O", 0.9225, 0.286, 0.5705], ["O", 0.8485, 0.2706, 0.813], ["Ta", 0.337, 0.3357, 0.921], ["O", 0.6679, 0.8445, 0.5087], ["Ti", 0.6839, 0.2246, 0.8201], ["Ti", 0.0798, 0.8144, 0.5664], ["O", 0.4482, 0.3843, 0.7851], ["O", 0.4555, 0.2786, 0.953], ["O", 0.9028, 0.1043, 0.7099], ["Ti", 0.7492, 0.1544, 0.9174], ["O", 0.9185, 0.0287, 0.7957], ["O", 0.5806, 0.1112, 0.6966], ["Ti", 0.0611, 0.7494, 0.7086], ["O", 0.5376, 0.7075, 0.9527], ["O", 0.1044, 0.093, 0.8621], ["Ti", 0.4015, 0.1574, 0.5775], ["O", 0.4684, 0.473, 0.5122], ["Ti", 0.6543, 0.8102, 0.8158], ["O", 0.2881, 0.2002, 0.8059], ["Ti", 0.4219, 0.4513, 0.5645], ["O", 0.2805, 0.5323, 0.5696], ["Ti", 0.165, 0.1097, 0.8087], ["O", 0.8864, 0.3539, 0.9779], ["O", 0.9006, 0.4172, 0.487], ["O", 0.0928, 0.4257, 0.6279], ["O", 0.1354, 0.7196, 0.5269], ["Ti", 0.9199, 0.5005, 0.7454], ["O", 0.5964, 0.7424, 0.8596], ["O", 0.3181, 0.7978, 0.6343], ["Ti", 0.8181, 0.8551, 0.5292], ["O", 0.7886, 0.9997, 0.9376], ["Ta", 0.0599, 0.1998, 0.9034], ["O", 0.5426, 0.1764, 0.7936], ["O", 0.9543, 0.4895, 0.6828], ["O", 0.1172, 0.5524, 0.4848], ["O", 0.8057, 0.8051, 0.785], ["Ti", 0.4911, 0.4582, 0.836], ["O", 0.3894, 0.1443, 0.6331], ["O", 0.9547, 0.8611, 0.7206], ["O", 0.4415, 0.6537, 0.5993], ["O", 0.1344, 0.1005, 0.4909], ["O", 0.715, 0.5375, 0.9384], ["O", 0.5104, 0.5629, 0.7143], ["O", 0.7504, 0.9063, 0.851], ["Ti", 0.4076, 0.2443, 0.7737], ["O", 0.6318, 0.3644, 0.8369], ["O", 0.2739, 0.4532, 0.9483], ["O", 0.6878, 0.1352, 0.8652], ["O", 0.1221, 0.3906, 0.5433], ["O", 0.4418, 0.5926, 0.8137], ["Ti", 0.6667, 0.5929, 0.7273], ["O", 0.1612, 0.1836, 0.581], ["O", 0.5775, 0.6586, 0.4791], ["O", 0.1759, 0.9315, 0.5942], ["Ti", 0.0739, 0.3098, 0.5869], ["Ti", 0.0281, 0.3524, 0.6861], ["O", 0.3624, 0.7201, 0.5076], ["O", 0.568, 0.7294, 0.6535], ["Ti", 0.6012, 0.9929, 0.5309], ["Ti", 0.8817, 0.9017, 0.8254], ["O", 0.6076, 0.6928, 0.7678], ["Ti", 0.1697, 0.0547, 0.5491], ["O", 0.191, 0.8326, 0.7149], ["O", 0.7328, 0.1445, 0.7693], ["Ti", 0.8081, 0.8388, 0.7261], ["O", 0.7663, 0.8617, 0.6607], ["O", 0.8981, 0.1771, 0.9013], ["O", 0.8865, 0.8989, 0.4834], ["Ti", 0.8598, 0.8653, 0.9182], ["Ti", 0.7012, 0.4362, 0.8942], ["O", 0.6521, 0.1426, 0.9717], ["Ti", 0.2405, 0.5174, 0.7019], ["O", 0.4716, 0.9198, 0.4897]]}, "structure_after_r2scan": {"lattice_angstrom": [[11.771, 0.0, 0.0], [0.0, 11.771, 0.0], [0.0, 0.0, 31.916]], "sites_fractional": [["Al", 0.0114, 0.006, 0.4818], ["In", 0.2228, 0.2165, 0.4523], ["Al", 0.0049, 0.4947, 0.4588], ["In", 0.2209, 0.7201, 0.4667], ["Al", 0.523, 0.0016, 0.4487], ["In", 0.7293, 0.221, 0.4589], ["Al", 0.5079, 0.5377, 0.4667], ["In", 0.7342, 0.7341, 0.4567], ["As", 0.1095, 0.3666, 0.4119], ["As", 0.3896, 0.1261, 0.4125], ["As", 0.1089, 0.8753, 0.4227], ["As", 0.3746, 0.6242, 0.4157], ["As", 0.6086, 0.3814, 0.4216], ["As", 0.8941, 0.1212, 0.4186], ["As", 0.6226, 0.8671, 0.4053], ["As", 0.8903, 0.6249, 0.4145], ["Al", 0.9906, 0.2431, 0.3676], ["In", 0.2432, 0.989, 0.3704], ["Al", 0.0028, 0.7553, 0.3703], ["In", 0.2495, 0.497, 0.3682], ["Al", 0.5037, 0.2589, 0.3689], ["In", 0.7607, 0.0072, 0.3679], ["Al", 0.4924, 0.7439, 0.3674], ["In", 0.7491, 0.4966, 0.3704], ["As", 0.1142, 0.125, 0.3227], ["As", 0.3858, 0.375, 0.3227], ["As", 0.1142, 0.625, 0.3227], ["As", 0.3858, 0.875, 0.3227], ["As", 0.6142, 0.125, 0.3227], ["As", 0.8858, 0.375, 0.3227], ["As", 0.6142, 0.625, 0.3227], ["As", 0.8858, 0.875, 0.3227], ["Al", 0.0, 0.0, 0.2766], ["In", 0.25, 0.25, 0.2766], ["Al", 0.0, 0.5, 0.2766], ["In", 0.25, 0.75, 0.2766], ["Al", 0.5, 0.0, 0.2766], ["In", 0.75, 0.25, 0.2766], ["Al", 0.5, 0.5, 0.2766], ["In", 0.75, 0.75, 0.2766], ["As", 0.1142, 0.375, 0.2305], ["As", 0.3858, 0.125, 0.2305], ["As", 0.1142, 0.875, 0.2305], ["As", 0.3858, 0.625, 0.2305], ["As", 0.6142, 0.375, 0.2305], ["As", 0.8858, 0.125, 0.2305], ["As", 0.6142, 0.875, 0.2305], ["As", 0.8858, 0.625, 0.2305], ["Al", 0.0, 0.25, 0.1844], ["In", 0.25, 0.0, 0.1844], ["Al", 0.0, 0.75, 0.1844], ["In", 0.25, 0.5, 0.1844], ["Al", 0.5, 0.25, 0.1844], ["In", 0.75, 0.0, 0.1844], ["Al", 0.5, 0.75, 0.1844], ["In", 0.75, 0.5, 0.1844], ["As", 0.1142, 0.125, 0.1383], ["As", 0.3858, 0.375, 0.1383], ["As", 0.1142, 0.625, 0.1383], ["As", 0.3858, 0.875, 0.1383], ["As", 0.6142, 0.125, 0.1383], ["As", 0.8858, 0.375, 0.1383], ["As", 0.6142, 0.625, 0.1383], ["As", 0.8858, 0.875, 0.1383], ["Al", 0.998, 0.002, 0.0936], ["In", 0.2516, 0.2522, 0.0909], ["Al", 0.9976, 0.5016, 0.0922], ["In", 0.2514, 0.7485, 0.0922], ["Al", 0.5022, 0.9997, 0.0918], ["In", 0.7475, 0.2527, 0.0912], ["Al", 0.4991, 0.5001, 0.0904], ["In", 0.7491, 0.7491, 0.0907], ["As", 0.1111, 0.3768, 0.0473], ["As", 0.4015, 0.1359, 0.0448], ["As", 0.1085, 0.8771, 0.0487], ["As", 0.3858, 0.6259, 0.0445], ["As", 0.6157, 0.3788, 0.0426], ["As", 0.8862, 0.1232, 0.0476], ["As", 0.6068, 0.869, 0.0441], ["As", 0.8886, 0.6288, 0.0449], ["Al", 0.9805, 0.2664, 0.0021], ["In", 0.2746, 0.9795, 0.0138], ["Al", 0.0161, 0.7446, 0.9983], ["In", 0.2128, 0.537, 0.0049], ["Al", 0.5415, 0.2317, 0.9939], ["In", 0.7373, 0.0092, 0.0048], ["Al", 0.4645, 0.773, 0.9959], ["In", 0.7788, 0.4801, 0.9995], ["O", 0.7642, 0.5058, 0.7562], ["Ti", 0.4989, 0.7809, 0.5144], ["O", 0.3448, 0.5476, 0.6597], ["Ti", 0.9316, 0.3908, 0.8423], ["O", 0.2093, 0.9815, 0.7863], ["O", 0.0434, 0.3408, 0.878], ["Ti", 0.3081, 0.9284, 0.748], ["Ti", 0.1292, 0.5592, 0.546], ["O", 0.4238, 0.043, 0.7506], ["O", 0.0797, 0.937, 0.5275], ["O", 0.3723, 0.2416, 0.7196], ["O", 0.1342, 0.6666, 0.6011], ["O", 0.9322, 0.3331, 0.7356], ["O", 0.1361, 0.6209, 0.6785], ["O", 0.5365, 0.952, 0.6451], ["O", 0.7159, 0.7224, 0.5915], ["O", 0.9293, 0.807, 0.5713], ["O", 0.3829, 0.3972, 0.8712], ["O", 0.1133, 0.6543, 0.979], ["Ti", 0.9363, 0.1042, 0.6541], ["O", 0.0591, 0.1934, 0.7831], ["O", 0.2253, 0.2308, 0.9136], ["O", 0.7552, 0.7524, 0.92], ["O", 0.9354, 0.1108, 0.5135], ["O", 0.9815, 0.5533, 0.5708], ["O", 0.5192, 0.462, 0.6119], ["O", 0.9376, 0.8333, 0.9658], ["O", 0.1619, 0.3895, 0.712], ["O", 0.5746, 0.94, 0.798], ["O", 0.7533, 0.0087, 0.5521], ["Ti", 0.4363, 0.6547, 0.7632], ["O", 0.3831, 0.309, 0.5645], ["Ti", 0.4747, 0.8266, 0.6212], ["Ta", 0.9012, 0.1706, 0.7673], ["O", 0.9964, 0.6441, 0.7446], ["O", 0.8235, 0.6984, 0.516], ["Ti", 0.0207, 0.5754, 0.6344], ["O", 0.0579, 0.1877, 0.9653], ["O", 0.8806, 0.6443, 0.632], ["O", 0.3234, 0.064, 0.549], ["O", 0.3034, 0.9944, 0.6901], ["O", 0.8312, 0.472, 0.8703], ["O", 0.7583, 0.5011, 0.5598], ["Ti", 0.5893, 0.0547, 0.7614], ["O", 0.9542, 0.8666, 0.8745], ["O", 0.9809, 0.4749, 0.7993], ["O", 0.6948, 0.3062, 0.9225], ["Ti", 0.2915, 0.6476, 0.6189], ["Ta", 0.178, 0.9203, 0.6574], ["O", 0.9428, 0.0714, 0.5973], ["Ti", 0.8331, 0.3845, 0.5356], ["O", 0.7507, 0.2562, 0.5246], ["O", 0.0593, 0.8106, 0.6554], ["O", 0.6738, 0.5622, 0.6671], ["O", 0.5724, 0.5353, 0.8818], ["Ti", 0.8552, 0.1378, 0.5566], ["O", 0.3881, 0.8027, 0.7609], ["Ti", 0.7361, 0.7146, 0.6478], ["O", 0.3662, 0.8696, 0.9814], ["Ti", 0.6709, 0.0042, 0.6709], ["Ti", 0.6251, 0.6714, 0.9139], ["O", 0.5474, 0.1101, 0.5656], ["O", 0.2934, 0.5899, 0.7468], ["Ti", 0.8326, 0.6356, 0.5678], ["O", 0.5135, 0.863, 0.5672], ["O", 0.6974, 0.9615, 0.729], ["Ti", 0.5203, 0.5725, 0.6517], ["O", 0.9895, 0.2481, 0.649], ["O", 0.6198, 0.0814, 0.4801], ["Ti", 0.4161, 0.1178, 0.6914], ["O", 0.0796, 0.0379, 0.6667], ["O", 0.7787, 0.6982, 0.7109], ["O", 0.7709, 0.0958, 0.6475], ["O", 0.9195, 0.2954, 0.5721], ["O", 0.8449, 0.2766, 0.8171], ["Ta", 0.334, 0.3394, 0.9231], ["O", 0.6706, 0.8512, 0.5113], ["Ti", 0.6817, 0.2287, 0.8235], ["Ti", 0.0813, 0.8214, 0.567], ["O", 0.4402, 0.3829, 0.7882], ["O", 0.4523, 0.281, 0.9545], ["O", 0.907, 0.111, 0.7143], ["Ti", 0.745, 0.1557, 0.9205], ["O", 0.9165, 0.0336, 0.7995], ["O", 0.5733, 0.113, 0.7011], ["Ti", 0.0601, 0.7546, 0.7114], ["O", 0.5311, 0.7102, 0.9534], ["O", 0.1002, 0.0921, 0.8658], ["Ti", 0.4096, 0.1631, 0.5803], ["O", 0.4709, 0.4784, 0.5146], ["Ti", 0.6497, 0.8158, 0.8175], ["O", 0.2852, 0.1995, 0.8116], ["Ti", 0.4214, 0.4567, 0.5661], ["O", 0.2811, 0.5398, 0.5712], ["Ti", 0.16, 0.1116, 0.8129], ["O", 0.8827, 0.354, 0.9804], ["O", 0.9041, 0.4237, 0.4889], ["O", 0.0898, 0.4311, 0.6301], ["O", 0.1385, 0.7248, 0.5286], ["Ti", 0.9188, 0.5071, 0.7487], ["O", 0.5931, 0.7467, 0.8608], ["O", 0.3162, 0.8043, 0.6368], ["Ti", 0.8215, 0.8642, 0.5306], ["O", 0.7825, 0.9991, 0.9394], ["Ta", 0.0567, 0.2015, 0.9067], ["O", 0.54, 0.1817, 0.7965], ["O", 0.9529, 0.4959, 0.686], ["O", 0.1184, 0.557, 0.4867], ["O", 0.8024, 0.8075, 0.7877], ["Ti", 0.4868, 0.4615, 0.8377], ["O", 0.3913, 0.1522, 0.636], ["O", 0.9534, 0.8663, 0.7248], ["O", 0.4405, 0.6611, 0.6015], ["O", 0.1437, 0.1034, 0.4917], ["O", 0.706, 0.5389, 0.9414], ["O", 0.5086, 0.5696, 0.7162], ["O", 0.746, 0.9114, 0.8529], ["Ti", 0.401, 0.2424, 0.7772], ["O", 0.6257, 0.3674, 0.8398], ["O", 0.271, 0.4543, 0.9514], ["O", 0.6834, 0.1377, 0.8678], ["O", 0.1233, 0.3965, 0.5459], ["O", 0.44, 0.5968, 0.8143], ["Ti", 0.6657, 0.5987, 0.7296], ["O", 0.151, 0.1857, 0.5824], ["O", 0.5796, 0.6626, 0.482], ["O", 0.1725, 0.937, 0.5965], ["Ti", 0.0709, 0.316, 0.5885], ["Ti", 0.0232, 0.3577, 0.6892], ["O", 0.3641, 0.728, 0.5095], ["O", 0.5675, 0.7342, 0.6554], ["Ti", 0.6026, 0.9989, 0.5311], ["Ti", 0.8777, 0.9042, 0.8279], ["O", 0.6051, 0.6998, 0.7691], ["Ti", 0.1727, 0.0612, 0.5495], ["O", 0.1893, 0.8381, 0.7176], ["O", 0.7305, 0.1484, 0.7729], ["Ti", 0.8065, 0.8437, 0.7288], ["O", 0.7629, 0.8655, 0.6646], ["O", 0.8937, 0.1775, 0.9056], ["O", 0.8898, 0.9068, 0.485], ["Ti", 0.8556, 0.8661, 0.9208], ["Ti", 0.6969, 0.4395, 0.8969], ["O", 0.6488, 0.144, 0.974], ["Ti", 0.2379, 0.5222, 0.7033], ["O", 0.4748, 0.9265, 0.4925]]}, "definitions": "The barrier for holes is the channel's valence edge less the insulator's, and that for electrons is the insulator's conduction edge less the channel's. By our own rule, the glass's valence edge passes over one filled level for every 20 anions, which in oxides usually puts it 0.2 to 0.7 eV under the highest, and with nitrogen can put it further. Its conduction edge passes over up to as many empty levels that are spread over fewer than ten atoms.", "run_times": ["r²SCAN and HSE06 on the channel's crystal in our DFT code (8 atoms): 322 s on 16 vCPUs (Intel Xeon).", "melt, quench and vibrations of the glass with PET-MAD, 6 runs (107 atoms): 2,342 to 2,543 s each on 4 vCPUs (AMD EPYC).", "r²SCAN relaxation of the glass in our DFT code, 6 runs (107 atoms): 296 to 766 s each on 16 vCPUs (AMD EPYC).", "levels of the glass in our DFT code, once with HSE06 and twice with dielectric-dependent PBE0, 6 runs (107 atoms): 340 to 568 s each on 16 vCPUs (AMD EPYC, Intel Xeon).", "melt and quench of the insulator on the channel with PET-MAD, 10 runs (234 atoms): 878 to 1,435 s each on 16 vCPUs (AMD EPYC, Intel Xeon).", "r²SCAN relaxation of the stack in our DFT code, 10 runs (234 atoms): 280 to 949 s each on 16 vCPUs (Intel Xeon)."]}